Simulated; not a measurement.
{"formula": "PuAm4O10", "space_group": "I4/mmm", "property": "relaxed structure and formation energy", "method": {"name": "r²SCAN", "program": "dft", "known_error": "On compounds of Pa to Cm in our tests, with or without rVV10, it missed over 50 measured formation enthalpies by 0.07 to 0.08 eV per atom and 147 volumes by 2.2% on average."}, "notes": ["DFT took every step of the relaxation. No distortion of lower symmetry was looked for, except any that an order of spins or orbitals brings, so the crystal may be unstable against one.", "The values with spin–orbit coupling rest on a further run, with no atom moved and the spins started along c. All the others leave it out. With Pa to Cm we haven't tested the coupling's effect on the formation energy against measurement, and it can differ much between functionals and between programs.", "The hull is built from a list of measured and predicted phases of these elements, in the same method. Most of those were relaxed by a learned potential and then loosely by DFT, which in a few left the potential's cell as it was.", "In our tests the cohesive energies of Th to Cm missed by up to 1 eV per atom.", "The density takes Pu's mass number as 244.", "The density takes Am's mass number as 243.", "The states at the Fermi level are averaged over about 0.1 eV.", "A label such as Am1 counts that element's sites, in the structure's order.", "Nearly all the compounds of Am from which the hull is built are copies of like elements' compounds, so a missing competing phase is likelier than usual.", "A partly filled 5f shell has several states in r²SCAN, and a calculation can end in one that is up to 0.1 eV per atom above the lowest, with another gap and another ranking of the magnetic orders. In our tests against measurement, r²SCAN bound trivalent americium too weakly, by about 0.8 eV for each Am atom, and tetravalent by 0.4. So it can make americium divalent where it really isn't.", "The moments on plutonium and americium are the spins alone, without the orbital moment, which opposes the spin and is usually as large or larger. The real moments on plutonium and americium, and their order, may be quite different, or they may vanish.", "r²SCAN can give a metal moments that are too large, or that the real one lacks, and can choose the wrong order."], "structure": {"cell": {"a": 3.804, "c": 26.937}, "sites": [["Pu", "2a", 0, 0, 0], ["Am", "4e", 0, 0, 0.2001], ["Am", "4e", 0, 0, 0.3997], ["O", "4d", 0, 0.5, 0.25], ["O", "8g", 0, 0.5, 0.0487], ["O", "8g", 0, 0.5, 0.1501]], "relaxed_in": "r²SCAN", "before_relaxation": {"source": "a guess, made by putting other elements into another crystal's structure, with its cell estimated from like compounds, by learned potentials and a fit to DFT's volumes", "space_group": "I4/mmm", "cell": {"a": 3.809, "c": 26.939}, "sites": [["Pu", "2a", 0, 0, 0], ["Am", "4e", 0, 0, 0.2], ["Am", "4e", 0, 0, 0.4], ["O", "4d", 0, 0.5, 0.25], ["O", "8g", 0, 0.5, 0.0487], ["O", "8g", 0, 0.5, 0.1497]]}}, "values": {"formation_energy_eV_per_atom": -3.191, "energy_above_hull_meV_per_atom": 1, "cohesive_energy_eV_per_atom": 5.91, "band_gap_eV": 0.0, "states_at_fermi_level_per_eV_per_atom": 0.62, "unenhanced_sommerfeld_coefficient_mJ_per_K2_per_mol_of_atoms": 1.46, "density_g_per_cm3": 11.72, "volume_Å3_per_atom": 13.0, "magnetic_order": "ferromagnetic", "kind_of_order_is_decided_in_this_method": true, "net_moment_μB_per_formula_unit": 24.0, "formation_energy_with_spin_orbit_eV_per_atom": -3.293, "band_gap_with_spin_orbit_eV": 0.0, "states_at_fermi_level_with_spin_orbit_per_eV_per_atom": 0.76, "dimensions_of_bonding": 3, "is_polar": false, "nearest_neighbours_Å": {"Pu–O": 2.31, "Am–O": 2.33}, "neighbours": {"Pu": "8 O at 2.31 Å [PuO₈ cube]", "Am1": "8 O at 2.33 Å [AmO₈ cube]", "Am2": "8 O (4 at 2.33 and 4 at 2.36 Å) [AmO₈ cube]", "O1": "4 Am at 2.33 Å", "O2": "2 Pu at 2.31 Å and 2 Am at 2.36 Å", "O3": "4 Am at 2.33 Å"}, "shortest_distances_of_other_pairs_Å": {"Am–Am": 3.8, "Pu–Pu": 3.8, "Pu–Am": 3.81}, "lowest_mixture_of_other_formulas": [{"formula": "PuAm2O6", "space_group": "Immm", "share_of_atoms": 0.6, "formation_energy_eV_per_atom": -3.258, "structure_is_by_analogy": true}, {"formula": "AmO2", "space_group": "Fm-3m", "share_of_atoms": 0.4, "formation_energy_eV_per_atom": -3.092}], "energy_above_that_mixture_meV_per_atom": 1}, "notes_on_the_results": {"notes": ["Through its 8 O, Pu shares edges with 4 Pu and 8 Am. Through its 8 O, Am1 shares edges with 12 Am. Through its 8 O, Am2 shares edges with 4 Pu and 8 Am.", "The formation energy is relative to distorted δ-Pu (not its usual form, antiferromagnetic in r²SCAN, unlike the real metal), distorted double hcp Am (antiferromagnetic in r²SCAN, unlike the real metal) and O₂ molecules.", "Another structure of this formula, one built by analogy in space group C2/m, lies 4 meV per atom below the crystal, which counts as a tie, and has nearly the same volume.", "The relaxed crystal is itself among the listed phases, one built by analogy with a form of Ce₄ThO₁₀.", "Plutonium and americium have no stable isotopes, so this crystal is radioactive.", "r²SCAN puts the filled 5f levels of plutonium and americium too high and the empty ones too low, which can close a gap, and then makes its magnetic order unreliable. Such salts are usually insulators, so the real crystal may well have a gap."]}, "run_times": {"relaxation_and_ground_state": ["r²SCAN single point, 19 runs (15 atoms, spin-polarised): from 29 s (49 k-points) to 3.8 min (144 k-points, light settings) on 4 vCPUs (Intel Xeon), summing to 34 min.", "r²SCAN single point, 17 runs (spin-polarised): from 36 s (30 atoms, 72 k-points, light settings) to 7.5 min (30 atoms, 100 k-points, light settings) on 16 vCPUs (Intel Xeon), summing to 25 min.", "r²SCAN relaxation, 6 runs (spin-polarised): from 76 s (15 atoms, 200 k-points, 5 steps) to 5.4 min (30 atoms, 98 k-points, 5 steps) on 16 vCPUs (Intel Xeon), summing to 21 min.", "r²SCAN single point with band energies, 3 runs (15 atoms, 495 k-points, spin-polarised): from 1.9 min (bands at 212 k-points) to 2.5 min (bands at 11 k-points) on 16 vCPUs (Intel Xeon), summing to 6.3 min.", "r²SCAN single point with density of states (15 atoms, 120 k-points, 960-point k-mesh for the density of states, spin-polarised): 63 s on 16 vCPUs (Intel Xeon).", "r²SCAN+SOC single point with density of states (15 atoms, 120 k-points, 960-point k-mesh for the density of states): 10 min on 16 vCPUs (Intel Xeon).", "Together these used 19 vCPU-hours."]}}